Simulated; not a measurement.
{"formula": "La4MgZn2Al", "space_group": "R-3m", "property": "electric field gradients and quadrupole couplings", "method": {"name": "r²SCAN", "program": "dft", "known_error": "In our tests on 74 crystals, 83 quadrupole couplings of various elements lay typically 10% from the measured ones, and within 25% four times in five, though small ones can be far off."}, "notes": ["The gradients are for atoms at rest. Vzz is the tensor's principal value of largest size. A coupling is the size of eQVzz/h, for the isotope's tabulated quadrupole moment Q (Stone, IAEA, INDC(NDS)-0833, 2021). A site's number counts its element's sites in the structure's order."], "caution": "Some of these results are doubtful; see the notes after them.", "values": {"sites": {"La1": {"Vzz_1e21_V_per_m2": 1.71, "asymmetry": 0.0, "isotope": "139La", "quadrupole_coupling_size_MHz": 8.51, "highest_NQR_line_MHz": 1.82}, "La2": {"Vzz_1e21_V_per_m2": -2.78, "asymmetry": 0.0, "isotope": "139La", "quadrupole_coupling_size_MHz": 13.8, "highest_NQR_line_MHz": 2.96}, "Mg": {"Vzz_1e21_V_per_m2": -0.19, "asymmetry": 0.0, "isotope": "25Mg", "quadrupole_coupling_size_MHz": 0.923, "highest_NQR_line_MHz": 0.277}, "Zn": {"Vzz_1e21_V_per_m2": 0.19, "asymmetry": 0.0, "isotope": "67Zn", "quadrupole_coupling_size_MHz": 0.546, "highest_NQR_line_MHz": 0.164}, "Al": {"Vzz_1e21_V_per_m2": -0.01}}}, "structure": {"cell": {"a": 5.407, "c": 26.598}, "sites": [["La", "6c", 0, 0, 0.1289], ["La", "6c", 0, 0, 0.3791], ["Mg", "3a", 0, 0, 0], ["Zn", "6c", 0, 0, 0.2566], ["Al", "3b", 0, 0, 0.5]], "relaxed_in": "r²SCAN", "starting_structure": "a calculated one from the Alexandria database"}, "ground_state": {"method": "r²SCAN", "program": "dft", "energy_above_hull_meV_per_atom": 44, "magnetic_order": "none"}, "notes_on_the_results": {"notes": ["By Löwdin's projections, Al's p orbital along the axis of Vzz holds 0.79 electrons, and the two across it 0.79 each on average. These counts move charge from anions to cations, so they compare only between sites with like neighbours, and to about 0.03 electron. In our tests an imbalance of under 0.2 electron followed the gradient poorly.", "At La1, La2, Mg and Zn, a coarser mesh of k-points may change the gradient by up to a quarter, or by 0.04 × 10²¹ V/m² where it is small.", "At Al the asymmetry comes out as 0.00, with Vzz along c (towards a neighbouring La), and 27Al's coupling and highest NQR line as 0.041 and 0.012 MHz. Only Vzz is given as a value, and it shows only that the gradient is near zero, since in a metal so small a one may be mostly the k-mesh's noise."]}, "run_times": {"this_property": ["r²SCAN single point with electric field gradients, 2 runs (8 atoms): 9 s (864 k-points) and 17 s (2,048 k-points) on 16 vCPUs (AMD EPYC).", "r²SCAN single point (8 atoms, 500 k-points): 28 s on 4 vCPUs (AMD EPYC).", "Together these used 8.8 vCPU-minutes."]}}